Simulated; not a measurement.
{"formula": "Ba3YZr2O9", "space_group": "P-3m1", "property": "band gap", "method": {"name": "HSE06, without phonons or spin–orbit coupling", "program": "dft", "known_error": "In our tests HSE06 and r²SCAN disagreed on which magnets are half-metals, as on Co₂MnSi and Co₂FeSi, and we have no test of one spin's gap against measurement."}, "notes": ["HSE06 exaggerates a metal's splitting of the spins, and can make a half-metal of one that really has no such gap, or no moments.", "The calculation keeps the crystal's symmetry, so it could miss a gap that needs orbitals or charges to order, or atoms to pair.", "The remaining notes are on the crystal's structure and ground state.", "r²SCAN can give a metal moments that are too large, or that the real one lacks, and can choose the wrong order."], "caution": "The crystal's structure or ground state is in some doubt; see the notes after the results.", "structure": {"cell": {"a": 6.046, "c": 7.419}, "sites": [["Ba", "1a", 0, 0, 0], ["Ba", "2d", "1/3", "2/3", 0.3339], ["Y", "1b", 0, 0, 0.5], ["Zr", "2d", "1/3", "2/3", 0.8361], ["O", "3e", 0.5, 0, 0], ["O", "6i", 0.1722, 0.8278, 0.6758]], "relaxed_in": "r²SCAN", "starting_structure": "a calculated one from the Alexandria database"}, "values": {"band_gap_eV": 0.0, "gap_of_one_spin_eV": 5.57, "sizes_of_the_largest_moments_within_atomic_spheres_μB": {"O": 0.13}}, "ground_state": {"method": "r²SCAN", "program": "dft", "energy_above_hull_meV_per_atom": 60, "band_gap_eV": 0.0, "magnetic_order": "ferromagnetic", "kind_of_order_is_decided_in_this_method": false}, "notes_on_the_results": {"notes": ["It is a half-metal in HSE06: the majority spin has a gap of 5.57 eV, with the Fermi level about 0.4 eV above the gap's lower edge.", "In r²SCAN it is a half-metal too.", "The remaining notes are on the crystal's structure and ground state.", "The magnetic order is undecided, since the lowest states are too close to rank with confidence.", "The ground state's Fermi level lies about 0.2 eV below a gap of about 4.2 eV, with 1 hole between them for every 15 atoms. The crystal's carriers and moments are those of holes in its anions' p bands. A functional without exact exchange spreads such holes too far, and so can a hybrid on the same symmetric structure. A real crystal would probably trap them, on single anions or in bonds between two, and not be a magnetic metal."]}, "run_times": {"this_property": ["HSE06 single point with band energies (15 atoms, 100 k-points, bands at 8 k-points, spin-polarised): 82 s on 16 vCPUs (AMD EPYC)."]}}